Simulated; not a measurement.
{"formula": "BaW6O18", "space_group": "P6mm", "property": "magnetic ground state among collinear orders", "method": {"name": "r²SCAN+U (U = 3 eV on W)", "program": "dft", "known_error": "On oxides and halides with a U in our tests, it told rightly whether a magnet has a net moment or is an antiferromagnet in 158 of 184, missed measured ordered moments by 0.3 μB on average, and gave an order to 10 of 11 that really have none. Its competing phases and elements may have used any of our builds. Put on one zero, their energies agreed within 0.13 meV per atom in nine of ten, but about one magnetic run in fifty ended in another state."}, "notes": ["The moments are spins alone, and a site's is that within a sphere whose radius is about 0.4 of its atom's shortest bond.", "A label such as W1 counts that element's sites, in the structure's order.", "The values with spin–orbit coupling rest on a further run, with no atom moved and the spins started along c. All the others leave it out.", "The polarisation is averaged over about 0.1 eV."], "caution": "Some of these results are doubtful; see the notes after them.", "values": {"magnetic_order": "ferromagnetic", "kind_of_order_is_decided_in_this_method": false, "net_moment_μB_per_formula_unit": 0.57, "magnetisation_T": 0.019, "site_moments_μB": {"W1": 0.06, "W2": 0.06}, "spin_polarisation_at_fermi_level_percent": 7, "with_spin_orbit": {"net_spin_moment_μB_per_formula_unit": 0.58}, "without_it_on_the_same_k_points": {"net_spin_moment_μB_per_formula_unit": 1.37}}, "structure": {"cell": {"a": 7.391, "c": 7.604}, "sites": [["Ba", "1a", 0, 0, 0.0181], ["W", "3c", 0.5, 0, 0.1784], ["W", "3c", 0.5, 0, 0.6771], ["O", "3c", 0.5, 0, 0.4253], ["O", "3c", 0.5, 0, 0.9281], ["O", "6e", 0.2086, 0.7914, 0.1731], ["O", "6e", 0.2121, 0.7879, 0.6793]], "relaxed_in": "r²SCAN+U (U = 3 eV on W)", "starting_structure": "a calculated one from the Materials Project"}, "ground_state": {"method": "r²SCAN+U", "program": "dft", "energy_above_hull_meV_per_atom": 18}, "notes_on_the_results": {"notes": ["Another structure of this formula, one from the Materials Project in space group C2/m, lies 17 meV per atom below the crystal.", "The magnetic order is undecided, since the lowest states are too close to rank with confidence. One of them has no moments, and the values are for another. The pairs that O bridges at over 140° are W–O–W at 3.70 to 3.81 Å (148 to 180°).", "This is the lowest state found from seven collinear starts. With the full k-points, and relaxed only where that promised a gain, the best other state, which has no moments, lies 3.1 meV per W higher.", "The ground state's Fermi level lies about 1.2 eV above a gap of about 1.1 eV, with 2 electrons between them for every 25 atoms.", "Its states at the Fermi level have no value with spin–orbit coupling, since the ground state and the further runs with it and without it don't all have the same net moment, which may or may not be the coupling's doing.", "The crystal comes out as a metal with its U, which suits insulators: a U favours moments, and an order of charges or orbitals that would open a gap can be missed."]}}